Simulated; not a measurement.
{"formula": "Sr2SnS3F2", "space_group": "Pnma", "property": "relaxed structure and formation energy", "method": {"name": "r²SCAN", "program": "dft", "known_error": "On compounds other than oxides and halides in our tests, it missed measured formation enthalpies by 0.06 eV per atom and volumes by 1.6% on average. Its competing phases and elements may have used any of our builds. Put on one zero, their energies agreed within 0.13 meV per atom in nine of ten, but about one magnetic run in fifty ended in another state."}, "notes": ["The values with spin–orbit coupling rest on a further run, with no atom moved. All the others leave it out.", "The hull is built from a list of measured and predicted phases of these elements, in the same method. Most of those were relaxed by a learned potential and then loosely by DFT, which in a few left the potential's cell as it was.", "A label such as S1 counts that element's sites, in the structure's order.", "Our list of phases has no other structure of this formula, so none was compared.", "The gap in r²SCAN is typically 20 to 30% too narrow, by our tests."], "values": {"formation_energy_eV_per_atom": -2.43, "energy_above_hull_meV_per_atom": 0, "cohesive_energy_eV_per_atom": 4.61, "band_gap_eV": 2.53, "gap_is_direct": true, "least_direct_gap_eV": 2.53, "density_g_per_cm3": 4.22, "volume_Å3_per_atom": 21.06, "magnetic_order": "none", "formation_energy_with_spin_orbit_eV_per_atom": -2.429, "band_gap_with_spin_orbit_eV": 2.52, "least_direct_gap_with_spin_orbit_eV": 2.52, "dimensions_of_bonding": 3, "is_polar": false, "nearest_neighbours_Å": {"Sn–S": 2.35, "Sr–F": 2.52}, "neighbours": {"Sr": "4 F (3 at 2.52 and 1 at 2.53 Å) and 5 S at 3.13 to 3.35 Å [1 more S at 3.89 Å]", "Sn": "4 S (2 at 2.35, 1 at 2.45 and 1 at 2.47 Å) [SnS₄, with angles of 99, 103, 110 and 141°]", "S1": "2 Sn at 2.45 and 2.47 Å (96° apart) and 2 Sr at 3.35 Å", "S2": "1 Sn at 2.35 Å and 4 Sr at 3.13 to 3.26 Å", "F": "4 Sr (3 at 2.52 and 1 at 2.53 Å)"}, "shortest_distances_of_other_pairs_Å": {"Sn–Sn": 3.66}, "lowest_mixture_of_other_formulas": [{"formula": "Sr2SnS4", "space_group": "Pnma", "share_of_atoms": 0.438, "formation_energy_eV_per_atom": -1.646, "structure_is_by_analogy": true}, {"formula": "SrF2", "space_group": "Fm-3m", "share_of_atoms": 0.375, "formation_energy_eV_per_atom": -4.24, "structure_is_from": "the Materials Project"}, {"formula": "SnS2", "space_group": "P-3m1", "share_of_atoms": 0.188, "formation_energy_eV_per_atom": -0.492, "structure_is_from": "the Materials Project"}], "energy_above_that_mixture_meV_per_atom": -28}, "measured": ["Measured at an unlisted temperature: a = 5.936 Å, b = 18.842 Å and c = 5.949 Å (Inorganic Chemistry 45, 917, 2006; COD 4343867). The relaxed volume is 1.3% larger. In the measured cell, the relaxed fractional coordinates put every atom within 0.21 Å of its measured place.", "Measured on Sr2SnS3F2 (orthorhombic): band gap 3.06 eV.", "Measured: volume 20.79 Å³/atom (diffraction)."], "structure": {"cell": {"a": 5.967, "b": 18.898, "c": 5.975}, "sites": [["Sr", "8d", 0.2469, 0.073, -0.0024], ["Sn", "4c", 0.343, 0.25, 0.5727], ["S", "4c", 0.2511, 0.25, -0.0238], ["S", "8d", 0.2571, 0.6326, -0.0137], ["F", "8d", 0.0008, 0.4997, 0.2525]], "relaxed_in": "r²SCAN", "before_relaxation": {"source": "a measured one from the Crystallography Open Database", "space_group": "Pnma", "cell": {"a": 5.936, "b": 18.842, "c": 5.949}, "sites": [["Sr", "8d", 0.247, 0.0736, 0.002], ["Sn", "4c", 0.335, 0.25, 0.553], ["S", "4c", 0.245, 0.25, 0.001], ["S", "8d", 0.246, 0.6338, 0.006], ["F", "8d", 0.027, 0.503, 0.232]]}}, "notes_on_the_results": {"notes": ["DFT reaches this structure both by itself and after a learned potential has taken the relaxation's first steps. No distortion of lower symmetry was looked for, except any that an order of spins or orbitals brings, so the crystal may be unstable against one.", "Through its 5 S and 4 F, Sr shares faces with 4 Sr, edges with 4 Sr and 2 Sn, and corners with 5 Sr and 2 Sn. Through its 4 S, Sn shares edges with 4 Sr, and corners with 4 Sr and 2 Sn (Sn–S–Sn 96°).", "The formation energy is relative to fcc Sr (ferromagnetic in r²SCAN, unlike the real metal; the moments lower that metal by about 8 meV per Sr atom), grey Sn, orthorhombic S₈ and F₂ molecules.", "The Sr₂SnS₄ in the mixture lies 16 meV per atom below a measured form, which is in space group Ama2 (COD 1536641).", "The relaxed crystal is itself among the listed phases, one from the Materials Project, and the Materials Project or the COD lists a sample in its space group.", "No moments survive from a start with parallel spins.", "The band gap is direct, at Γ."]}, "run_times": {"relaxation_and_ground_state": ["The learned potential PET-MAD, first guess at the structure, which DFT may not use (32 atoms): 13 s on 4 vCPUs (Intel Xeon).", "r²SCAN single point, 3 runs (32 atoms): from 11 s (12 k-points) to 34 s (16 k-points, spin-polarised) on 4 vCPUs (AMD EPYC), summing to 67 s.", "r²SCAN single point (32 atoms, 80 k-points): 18 s on 16 vCPUs (AMD EPYC).", "r²SCAN relaxation, 2 runs (32 atoms, 5 steps): 10 s (12 k-points) and 13 s (16 k-points) on 16 vCPUs (AMD EPYC).", "r²SCAN single point with band energies (32 atoms, 16 k-points, bands at 48 k-points): 21 s on 16 vCPUs (AMD EPYC).", "r²SCAN single point with band energies (32 atoms, 16 k-points, bands at 4 k-points): 15 s on 4 vCPUs (AMD EPYC).", "r²SCAN+SOC single point with band energies (32 atoms, 12 k-points, bands at 12 k-points): 24 s on 16 vCPUs (AMD EPYC).", "Together these used 29 vCPU-minutes."]}}